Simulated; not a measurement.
{"formula": "ZnInGaTe4", "space_group": "I-4", "property": "Seebeck coefficient against doping and temperature", "of": {"carriers": "holes"}, "method": {"name": "Boltzmann equation at a constant relaxation time, on r²SCAN's bands with spin–orbit coupling and without rVV10", "program": "The DFT code and BoltzTraP2 26.3.1", "known_error": "In our only tests with gaps over 1 eV in r²SCAN, on three oxides and TiCoSb, whose gaps reach 2.2 eV, it fell short of all 14 measured coefficients, typically by a third."}, "notes": ["BoltzTraP2 interpolated the bands from 269 k-points that symmetry leaves distinct, and misses further points near the edges by about 1 meV.", "Each mass is that of one parabolic band with as many holes and the same conductivity or Seebeck coefficient.", "The values without an axis are for grains of all orientations side by side.", "While one sign of carrier conducts, the coefficient depends on how the relaxation time changes with energy, and not on its length. The second set of values has scattering in proportion to the density of states, which in doped crystals missed measurements by more, nearly always falling short, and sometimes had the wrong sign.", "Doping only moves the Fermi level in the static crystal's bands, which is crude at 10²¹ per cm³. Phonon drag and polarons are left out, and whether the crystal can be so doped or so heated isn't calculated.", "The remaining notes are on the crystal's structure and ground state.", "The gap in r²SCAN+rVV10 is typically 20 to 30% too narrow, by our tests.", "With spin–orbit coupling a gap in r²SCAN+rVV10 is usually too narrow, so it needn't be nearer the real one than the gap without."], "caution": "Some of these results are doubtful; see the notes after them.", "structure": {"cell": {"a": 6.135, "c": 11.895}, "sites": [["Zn", "2a", 0, 0, 0], ["In", "2b", 0, 0, 0.5], ["Ga", "2c", 0, 0.5, 0.25], ["Te", "8g", 0.227, 0.2507, 0.8619]], "relaxed_in": "r²SCAN+rVV10", "starting_structure": "a calculated one from the Open Quantum Materials Database"}, "values": {"net_doping_per_cm3": [1e+18, 1e+19, 1e+20, 1e+21], "seebeck_coefficient_microvolt_per_K": {"300 K": [403, 232, 119, 38], "600 K": [563, 370, 199, 73], "900 K": [636, 442, 255, 102]}, "seebeck_coefficient_with_scattering_by_density_of_states_microvolt_per_K": {"300 K": [276, 106, 52, 13], "600 K": [426, 237, 104, 26], "900 K": [514, 322, 155, 41]}, "seebeck_coefficient_by_axis_microvolt_per_K": {"a": {"300 K": [390, 221, 118, 37], "600 K": [557, 364, 197, 71], "900 K": [631, 438, 252, 98]}, "c": {"300 K": [437, 259, 123, 39], "600 K": [577, 381, 203, 77], "900 K": [645, 450, 261, 111]}}, "conductivity_over_relaxation_time_1e18_per_ohm_m_s": {"300 K": [0.056, 0.51, 4.1, 35], "600 K": [0.043, 0.43, 4.0, 34], "900 K": [0.039, 0.39, 3.8, 32]}, "conductivity_over_relaxation_time_by_axis_1e18_per_ohm_m_s": {"a": {"300 K": [0.062, 0.54, 4.1, 35], "600 K": [0.044, 0.43, 4.0, 33], "900 K": [0.039, 0.39, 3.7, 31]}, "c": {"300 K": [0.044, 0.43, 4.2, 36], "600 K": [0.041, 0.41, 4.0, 35], "900 K": [0.039, 0.39, 3.8, 33]}}, "undoped_seebeck_coefficient_microvolt_per_K": {"600 K": -361, "900 K": -244}, "undoped_seebeck_coefficient_with_scattering_by_density_of_states_microvolt_per_K": {"600 K": -152, "900 K": -166}, "undoped_seebeck_coefficient_by_axis_microvolt_per_K": {"a": {"600 K": -411, "900 K": -307}, "c": {"600 K": -231, "900 K": -72}}, "undoped_conductivity_over_relaxation_time_1e18_per_ohm_m_s": {"600 K": 2.9e-05, "900 K": 0.0034}, "undoped_conductivity_over_relaxation_time_by_axis_1e18_per_ohm_m_s": {"a": {"600 K": 3.1e-05, "900 K": 0.0037}, "c": {"600 K": 2.4e-05, "900 K": 0.0028}}, "undoped_carriers_of_each_sign_per_cm3": {"600 K": 240000000000000.0, "900 K": 3.2e+16}, "fermi_level_below_the_valence_band_top_eV": {"300 K": [-0.05, 0.02, 0.12, 0.35], "600 K": [-0.18, -0.06, 0.08, 0.34], "900 K": [-0.34, -0.16, 0.03, 0.32]}, "conductivity_mass_in_electron_masses": {"300 K": [0.5, 0.56, 0.68, 0.8], "600 K": [0.65, 0.66, 0.71, 0.83], "900 K": [0.72, 0.73, 0.75, 0.89]}, "seebeck_mass_in_electron_masses": {"300 K": [0.49, 0.58, 0.96, 1.3], "600 K": [0.86, 0.88, 1.0, 1.3], "900 K": [1.0, 1.0, 1.1, 1.2]}, "highest_power_factor_over_relaxation_time_1e10_W_per_m_K2_s": {"300 K": 6.2, "600 K": 20, "900 K": 35}, "doping_at_that_power_factor_per_cm3": {"300 K": 2e+20, "600 K": 4e+20, "900 K": 6e+20}, "seebeck_coefficient_at_that_power_factor_microvolt_per_K": {"300 K": 92, "600 K": 113, "900 K": 136}, "with_a_coefficient_of_at_least_100_microvolt_per_K": {"highest_power_factor_over_relaxation_time_1e10_W_per_m_K2_s": {"300 K": 6.2}, "doping_at_that_power_factor_per_cm3": {"300 K": 2e+20}, "seebeck_coefficient_at_that_power_factor_microvolt_per_K": {"300 K": 100}}, "gap_of_these_bands_eV": 1.23}, "ground_state": {"method": "r²SCAN+rVV10", "program": "dft", "energy_above_hull_meV_per_atom": 4, "magnetic_order": "none"}, "notes_on_the_results": {"notes": ["The bands have a gap of 1.23 eV, against a gap of 1.50 eV without spin–orbit coupling.", "Within 0.3 eV of their top, the valence bands have maxima at Γ (one valley) and at Γ (one valley, 0.10 eV lower).", "The undoped values hang on the gap, and the coefficient above all on the assumption that electrons and holes have the same relaxation time. At 600 and 900 K they hold only for a perfect crystal, since a real one's defects can outnumber so few carriers. At 600 K the coefficient can be tens of μV/K off, since the sums count no state over 18 kT from the Fermi level. At 300 K the gap is too wide for the sums to give them.", "The highest power factor is sought among the dopings of 10¹⁷ to 10²¹ per cm³ that give the coefficient the carriers' own sign, and leave the Fermi level within 0.5 eV of the gap. At 300 K its coefficient is under 100 μV/K in size, so the carriers' own conduction of heat would leave a poor thermoelectric."]}, "run_times": {"this_property": ["r²SCAN single point, 2 runs (7 atoms): 9 s (4×4×4 k-mesh) and 18 s (200 k-points) on 4 vCPUs (AMD EPYC).", "r²SCAN single point with band energies, 2 runs (7 atoms, 4×4×4 k-mesh): 14 s (bands at 27 k-points) and 24 s (bands at 62 k-points) on 4 vCPUs (AMD EPYC).", "r²SCAN+SOC single point with band energies, 4 runs (7 atoms, 4×4×4 k-mesh): from 13 s (bands at 25 k-points) to 61 s (bands at 125 k-points) on 16 vCPUs (Intel Xeon), summing to 2.5 min.", "BoltzTraP2, band interpolation and Boltzmann transport (7 atoms, 14 bands, 269 irreducible k-points): 19 s on 4 vCPUs (AMD EPYC).", "BoltzTraP2, band interpolation and search for valleys (7 atoms, 14 bands, 269 irreducible k-points): 18 s on 4 vCPUs (AMD EPYC).", "Together these used 47 vCPU-minutes."]}}